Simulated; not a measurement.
{"formula": "FeZr2F11", "space_group": "Ibam", "property": "altermagnetism and spin splitting", "method": {"name": "r²SCAN+U (U = 2.5 eV on Fe)", "program": "dft", "known_error": "Its classing of a given order agreed with a second analysis for all 137 antiferromagnets in our tests, so it is as sure as the calculated order and structure."}, "notes": ["In the calculated order, spins are opposed in all of the Fe–Fe pairs at 5.06 Å and in none at 6.20 Å. The real crystal's pattern can be another.", "The remaining notes are on the crystal's structure and ground state.", "In our tests on five chlorides and bromides, the gap in r²SCAN with a U was up to 1.5 eV too narrow. We have tested no fluoride, whose gap may be several eV too narrow.", "r²SCAN+U can choose the wrong magnetic order, or give one to a crystal that really has none."], "structure": {"cell": {"a": 7.813, "b": 9.629, "c": 10.128}, "sites": [["Fe", "4a", 0, 0, 0.25], ["Zr", "8j", 0.1264, 0.311, 0], ["F", "4d", 0.5, 0, 0], ["F", "8j", 0.1369, 0.7155, 0], ["F", "16k", 0.0801, 0.137, 0.131], ["F", "16k", 0.2354, 0.3995, 0.1527]], "relaxed_in": "r²SCAN+U (U = 2.5 eV on Fe)", "starting_structure": "a calculated one from the Alexandria database"}, "values": {"is_altermagnet": false, "largest_spin_moment_within_a_sphere_μB": 4.07}, "ground_state": {"method": "r²SCAN+U", "program": "dft", "energy_above_hull_meV_per_atom": 102, "magnetic_order": "antiferromagnetic"}, "notes_on_the_results": {"notes": ["It isn't an altermagnet, since a translation takes one spin's atoms to the other's, which makes the two spins' bands the same at every k-point. None of the orders that were searched is one."]}}